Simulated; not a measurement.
{"formula": "SrNi2Ti2O7", "space_group": "Fmm2", "property": "relaxed structure and formation energy", "method": {"name": "r²SCAN+U (U = 2.4 eV on Ni and 1.4 eV on Ti)", "program": "dft", "known_error": "On oxides and halides with a U in our tests, it missed measured formation enthalpies by 0.03 eV per atom and volumes by 1% on average. Its competing phases and elements may have used any of our builds. Put on one zero, their energies agreed within 0.13 meV per atom in nine of ten, but about one magnetic run in fifty ended in another state."}, "notes": ["A learned potential took the relaxation's first steps, and DFT finished it. No distortion of lower symmetry was looked for, except any that an order of spins or orbitals brings, so the crystal may be unstable against one.", "The hull is built from a list of measured and predicted phases of these elements, in the same method. Most of those were relaxed by a learned potential and then loosely by DFT, which in a few left the potential's cell as it was.", "The energies of the metals with a U, and of O₂, F₂ and Cl₂, each have a shift that is fitted to measured formation enthalpies.", "A label such as O1 counts that element's sites, in the structure's order.", "The formation energy is relative to fcc Sr (ferromagnetic in r²SCAN, unlike the real metal; the moments lower that metal by about 8 meV per Sr atom), Ni's fitted energy, Ti's fitted energy and O₂'s fitted energy.", "Our list of phases has no other structure of this formula, so none was compared.", "Its gap is called direct or indirect in the zone of the magnetic cell, which is twice as large as the crystal's primitive cell and folds its bands.", "In our tests on oxides of divalent Mn or Ni, the gap in r²SCAN with a U was mostly too narrow, by up to 1.8 eV.", "r²SCAN+U can choose the wrong magnetic order, or give one to a crystal that really has none."], "structure": {"cell": {"a": 5.697, "b": 16.204, "c": 5.732}, "sites": [["Sr", "4a", 0, 0, 0], ["Ni", "8b", 0.25, 0.25, 0.2183], ["Ti", "8c", 0, 0.1161, 0.5056], ["O", "4a", 0, 0, 0.4599], ["O", "8c", 0, 0.237, 0.466], ["O", "16e", 0.2455, 0.1174, 0.7187]], "relaxed_in": "r²SCAN+U (U = 2.4 eV on Ni and 1.4 eV on Ti)", "before_relaxation": {"source": "a calculated one from the Alexandria database", "space_group": "Imm2", "cell": {"a": 3.995, "b": 16.391, "c": 4.179}, "sites": [["Sr", "2a", 0, 0, 0], ["Ni", "4d", 0, 0.2509, 0.4429], ["Ti", "4d", 0, 0.3849, 0.9974], ["O", "2b", 0, 0.5, 0.9232], ["O", "4d", 0, 0.1179, 0.4469], ["O", "4d", 0, 0.265, 0.9371], ["O", "4d", 0, 0.3845, 0.431]]}}, "values": {"formation_energy_eV_per_atom": -2.636, "energy_above_hull_meV_per_atom": 45, "band_gap_eV": 2.97, "gap_is_direct": false, "least_direct_gap_eV": 3.05, "density_g_per_cm3": 5.18, "volume_Å3_per_atom": 11.02, "magnetic_order": "antiferromagnetic", "kind_of_order_is_decided_in_this_method": true, "net_moment_μB_per_formula_unit": 0.0, "dimensions_of_bonding": 3, "is_polar": true, "nearest_neighbours_Å": {"Ti–O": 1.86, "Ni–O": 2.02, "Sr–O": 2.64}, "neighbours": {"Sr": "12 O at 2.64 to 3.10 Å [SrO₁₂ cuboctahedron]", "Ni": "6 O (2 at 2.02, 2 at 2.04 and 2 at 2.15 Å) [NiO₆ octahedron, angles 84 to 96°]", "Ti": "6 O at 1.86 to 2.19 Å [TiO₆ octahedron, uneven bonds, angles 83 to 98°]", "O1": "2 Ti at 1.90 Å (164° apart) and 4 Sr (1 at 2.64, 2 at 2.86 and 1 at 3.10 Å)", "O2": "1 Ti at 1.97 Å and 4 Ni (2 at 2.02 and 2 at 2.04 Å)", "O3": "2 Ti at 1.86 and 2.19 Å, 1 Ni at 2.15 Å and 2 Sr at 2.70 and 2.86 Å"}, "shortest_distances_of_other_pairs_Å": {"Ni–Ni": 2.85, "Ni–Ti": 2.87, "Sr–Ti": 3.4, "Ti–Ti": 3.76}, "lowest_mixture_of_other_formulas": [{"formula": "NiTiO3", "space_group": "R-3", "share_of_atoms": 0.417, "formation_energy_eV_per_atom": -2.482, "structure_is_from": "the Materials Project"}, {"formula": "SrTiO3", "space_group": "I4/mcm", "share_of_atoms": 0.417, "formation_energy_eV_per_atom": -3.459, "structure_is_from": "the Materials Project"}, {"formula": "NiO", "space_group": "Fm-3m", "share_of_atoms": 0.167, "formation_energy_eV_per_atom": -1.234, "structure_is_from": "the Materials Project"}], "energy_above_that_mixture_meV_per_atom": 45}, "notes_on_the_results": {"notes": ["The crystal's relaxation began in space group Imm2 with 12 atoms in the primitive cell, and didn't keep that symmetry.", "Through its 12 O, Sr shares faces with 4 Sr and 8 Ti, and corners with 4 Sr and 8 Ni. Through its 6 O, Ni shares edges with 4 Ni and 4 Ti, and corners with 4 Sr and 4 Ni (Ni–O–Ni 168°). Through its 6 O, Ti shares faces with 4 Sr, edges with 4 Ni, and corners with 5 Ti (Ti–O–Ti 164 to 172°).", "Occupations of the d shells' natural orbitals, out of 1 for each spin, with U = 2.4 eV on Ni and 1.4 eV on Ti: Ni, majority 1.00 × 3, 0.99 × 2 and minority 1.00, 0.99 × 2, 0.17, 0.15; Ti, 0.29, 0.28, 0.20, 0.18, 0.17 in both spins."]}, "run_times": {"relaxation_and_ground_state": ["The learned potential PET-OMat, first guess at the structure, which DFT may not use (12 atoms): 7 s on 4 vCPUs (AMD EPYC).", "r²SCAN+U single point, 16 runs: from 9 s (12 atoms, 64 k-points, light settings) to 43 s (12 atoms, 320 k-points, spin-polarised) on 4 vCPUs (AMD EPYC), summing to 6.2 min.", "r²SCAN+U single point (24 atoms, 32 k-points, spin-polarised, light settings): 10 s on 16 vCPUs (AMD EPYC).", "r²SCAN+U relaxation (12 atoms, 64 k-points, spin-polarised, 6 steps): 25 s on 4 vCPUs (AMD EPYC).", "r²SCAN+U relaxation, 5 runs (24 atoms, spin-polarised): from 28 s (32 k-points, 8 steps) to 50 s (160 k-points, 2 steps) on 16 vCPUs (AMD EPYC), summing to 2.9 min.", "r²SCAN+U single point with band energies, 2 runs (24 atoms, 160 k-points, spin-polarised): 48 s (bands at 21 k-points) and 63 s (bands at 92 k-points) on 16 vCPUs (AMD EPYC).", "Together these used 1.8 vCPU-hours."]}}